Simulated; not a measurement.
{"formula": "AgC5O3NH4S", "space_group": "C2", "property": "electric field gradients and quadrupole couplings", "method": {"name": "r²SCAN+rVV10", "program": "dft", "known_error": "In our tests on 74 crystals, 83 quadrupole couplings of various elements lay typically 10% from the measured ones, and within 25% four times in five, though small ones can be far off."}, "notes": ["The gradients are for atoms at rest. Vzz is the tensor's principal value of largest size. A coupling is the size of eQVzz/h, for the isotope's tabulated quadrupole moment Q (Stone, IAEA, INDC(NDS)-0833, 2021). A site's number counts its element's sites in the structure's order.", "Our tests had no ²H, and no ¹⁴N in a molecule. Where water or a CH₃, NH₃ or NH₄ group turns, a measured coupling is an average, and can be far smaller.", "The remaining notes are on the crystal's structure and ground state.", "r²SCAN+rVV10 puts Cu's and Ag's filled d levels too high, so such a compound's gap is typically 0.6 to 1.1 eV too narrow, and can close."], "caution": "Some of these results are doubtful; see the notes after them.", "structure": {"cell": {"a": 14.829, "b": 5.332, "c": 7.956, "beta": 95.23}, "sites": [["Ag", "2a", 0, 0, 0], ["Ag", "2b", 0, 0.1071, 0.5], ["C", "4c", 0.1434, 0.2584, 0.2575], ["C", "4c", 0.165, 0.8707, 0.3848], ["C", "4c", 0.2174, 0.5429, 0.7646], ["C", "4c", 0.2278, 0.2491, 0.1952], ["C", "4c", 0.2498, 0.3485, 0.6707], ["O", "4c", 0.0474, 0.6415, 0.6889], ["O", "4c", 0.0889, 0.2583, 0.8448], ["O", "4c", 0.1078, 0.6678, 0.9853], ["N", "4c", 0.1132, 0.075, 0.3532], ["H", "4c", 0.0988, 0.4172, 0.2314], ["H", "4c", 0.1358, 0.7252, 0.4582], ["H", "4c", 0.2092, 0.1828, 0.6425], ["H", "4c", 0.2499, 0.9005, 0.8817], ["S", "4c", 0.105, 0.528, 0.8264]], "relaxed_in": "r²SCAN+rVV10", "starting_structure": "a measured one from the Crystallography Open Database"}, "values": {"sites": {"Ag1": {"Vzz_1e21_V_per_m2": 13.0, "asymmetry": 0.07}, "Ag2": {"Vzz_1e21_V_per_m2": -22.4, "asymmetry": 0.03}, "C1": {"Vzz_1e21_V_per_m2": 3.3, "asymmetry": 0.84}, "C2": {"Vzz_1e21_V_per_m2": 3.08, "asymmetry": 0.87}, "C3": {"Vzz_1e21_V_per_m2": 2.84, "asymmetry": 0.75}, "C4": {"Vzz_1e21_V_per_m2": 3.09, "asymmetry": 0.16}, "C5": {"Vzz_1e21_V_per_m2": 3.0, "asymmetry": 0.14}, "O1": {"Vzz_1e21_V_per_m2": 11.7, "asymmetry": 0.24, "isotope": "17O", "quadrupole_coupling_size_MHz": 7.24, "highest_NQR_line_MHz": 2.15}, "O2": {"Vzz_1e21_V_per_m2": 12.6, "asymmetry": 0.22, "isotope": "17O", "quadrupole_coupling_size_MHz": 7.8, "highest_NQR_line_MHz": 2.32}, "O3": {"Vzz_1e21_V_per_m2": 12.3, "asymmetry": 0.17, "isotope": "17O", "quadrupole_coupling_size_MHz": 7.61, "highest_NQR_line_MHz": 2.27}, "N": {"Vzz_1e21_V_per_m2": -6.76, "asymmetry": 0.26, "Vzz_axis": "at 59° to its shortest bond (to C)", "isotope": "14N", "quadrupole_coupling_size_MHz": 3.34, "highest_NQR_line_MHz": 2.72}, "H1": {"Vzz_1e21_V_per_m2": 2.73, "asymmetry": 0.05, "isotope": "2H", "quadrupole_coupling_size_MHz": 0.189, "highest_NQR_line_MHz": 0.144}, "H2": {"Vzz_1e21_V_per_m2": 2.72, "asymmetry": 0.07, "isotope": "2H", "quadrupole_coupling_size_MHz": 0.188, "highest_NQR_line_MHz": 0.145}, "H3": {"Vzz_1e21_V_per_m2": 2.88, "asymmetry": 0.05, "isotope": "2H", "quadrupole_coupling_size_MHz": 0.199, "highest_NQR_line_MHz": 0.151}, "H4": {"Vzz_1e21_V_per_m2": 2.83, "asymmetry": 0.03, "isotope": "2H", "quadrupole_coupling_size_MHz": 0.196, "highest_NQR_line_MHz": 0.148}, "S": {"Vzz_1e21_V_per_m2": -0.81, "asymmetry": 0.45, "isotope": "33S", "quadrupole_coupling_size_MHz": 1.36, "highest_NQR_line_MHz": 0.702}}}, "ground_state": {"method": "r²SCAN+rVV10", "program": "dft", "energy_above_hull_meV_per_atom": 286, "magnetic_order": "none"}, "notes_on_the_results": {"notes": ["By Löwdin's projections, N's p orbital along the axis of Vzz holds 1.55 electrons, and the two across it 1.19 each on average. These counts move charge from anions to cations, so they compare only between sites with like neighbours, and to about 0.03 electron. In our tests such counts followed large changes of a gradient, but not always those of about 10%.", "Where the asymmetry is near 1, Vzz's sign and axis say little."]}, "run_times": {"this_property": ["r²SCAN+rVV10 single point with electric field gradients (30 atoms, 144 k-points): 17 s on 16 vCPUs (AMD EPYC).", "r²SCAN+rVV10 single point (30 atoms, 144 k-points): 26 s on 16 vCPUs (AMD EPYC).", "Together these used 11 vCPU-minutes."]}}